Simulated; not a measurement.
{"formula": "V6AuGe", "space_group": "Pm-3", "property": "magnetocrystalline anisotropy and orbital moments", "method": {"name": "r²SCAN with spin–orbit coupling, in the projected form, by second variation, summed by tetrahedra, without the spins' canting", "program": "dft", "known_error": "On 20 ferromagnetic metals in our tests, given their measured structures and orders, it had the measured easy direction for 16 and the anisotropy constant within a factor of two for 10, but another order can reverse its sign. r²SCAN has no unique form for spins that can tilt. On 60 random magnets with small cells, in the DFT code but with smearing, older PAW data and coarser k-meshes, the spin–orbit part in its multicollinear form, which we trust less, differed from the projected form's by a median of 21%, and had the other sign for 6."}, "notes": ["The anisotropy is for 0 K, and includes the dipolar energy. We haven't tested the orbital moments against measurements.", "The remaining notes are on the crystal's structure and ground state.", "r²SCAN can give a metal moments that are too large, or that the real one lacks, and can choose the wrong order."], "caution": "Some of these results are doubtful; see the notes after them.", "structure": {"cell": {"a": 4.839}, "sites": [["V", "6f", 0.2536, 0, 0.5], ["Au", "1a", 0, 0, 0], ["Ge", "1b", 0.5, 0.5, 0.5]], "relaxed_in": "r²SCAN", "starting_structure": "a calculated one, made by putting other elements into a structure from the Materials Project or the Crystallography Open Database and relaxing it with the learned potential PET-OMat"}, "values": {"anisotropy_constant_MJ_per_m3": -0.15, "anisotropy_energy_meV_per_magnetic_atom": -0.018, "easy_plane_at_right_angles_to": "[111]", "direction_is_clear_of_the_k_point_error": true, "orbital_moments_μB": {"spins along [111]": {"V": -0.013}, "spins along [2 −1 −1]": {"V": -0.016}}}, "ground_state": {"method": "r²SCAN", "program": "dft", "energy_above_hull_meV_per_atom": 17, "magnetic_order": "antiferromagnetic"}, "notes_on_the_results": {"notes": ["In the calculated order, spins are opposed in all of the V–V pairs at 2.38 Å and in all at 2.45 Å. The real crystal's pattern can be another.", "Spin–orbit coupling is added to the collinear state by second variation. In r²SCAN the spin moments within atomic spheres are V ±1.11 μB.", "The spins lie in the plane at right angles to [111]. Along [111] they cost 0.0179 meV per magnetic atom more, so K = −0.152 MJ/m³, to within about 0.049 from the k-points and how they are summed. The order has less symmetry than the crystal, and these directions are for one of its domains.", "In meV per magnetic atom, the energy along [2 −1 −1] less that along [111] is made of −0.0168 from spin–orbit coupling in second variation with smearing, −0.0066 from removing the smearing and +0.0056 from the dipolar fields between the atoms (without a sample's shape). Half the change in each element's spin–orbit energy is V −0.0504, Au +0.0354, Ge +0.0008. That splits what two elements cause together equally between them, and would add up to the first part if second order were exact.", "Orbital moments are means over a site's atoms, projected on orthogonalised (Löwdin) atomic orbitals, in second variation, and positive where parallel to the atom's spin.", "The elements' parts nearly cancel, so second variation may be far off a self-consistent result.", "The dipolar part is summed over the spin density of the run without spin–orbit coupling. It leaves out each atom's field on itself, taking an atom to be all the points that lie nearest to it. With touching spheres as the atoms, it would be +0.0060 meV per magnetic atom, in place of +0.0056.", "In its projected form, r²SCAN sees the spin density only along the direction that is being tested, so a tilt of the spins away from that direction has no exchange field. Symmetry lets the spins cant when they lie along some of these directions. The projected form leaves out the energy of that canting, which can exceed the whole anisotropy, and reverse its sign.", "The finest k-mesh has 11,664 points. The directions' energies are summed on it by tetrahedra, which have no smearing but converge more slowly with the k-mesh. The density, the spin and orbital moments and the elements' shares have a Gaussian smearing of 0.1 eV. The PAW data and the cutoff, of 462 eV, are the defaults of the DFT code.", "The remaining notes are on the crystal's structure and ground state.", "In its magnetic order, a distortion strains the crystal by up to 1.0% and shifts atoms by up to 0.04 Å, which is averaged out in the structure that is given."]}, "run_times": {"this_property": ["r²SCAN single point (8 atoms, 432 k-points, spin-polarised): 49 s on 4 vCPUs (Intel Xeon).", "NumPy and SciPy, dipolar sum over the spin density: 4 s on 4 vCPUs (Intel Xeon).", "r²SCAN single point with force-theorem magnetic anisotropy, continued from the converged state, 2 runs (8 atoms, 432 k-points, spin-polarised): 8.4 min (3,456-point k-mesh for the non-self-consistent bands) and 27 min (11,664-point k-mesh for the non-self-consistent bands) on 4 vCPUs (Intel Xeon).", "Together these used 2.4 vCPU-hours."]}}